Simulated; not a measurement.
{"formula": "Na3ErBr6", "space_group": "C2", "property": "refractive index and optical absorption", "method": {"name": "r²SCAN+rVV10 by independent particles, moved to HSE06's gap, without excitons, local fields, phonons or spin–orbit coupling", "program": "our DFT code", "known_error": "We have no test with 4f electrons held in the core, and in our tests on 54 other crystals with direct gaps over 1.2 eV, it missed the refractive index measured below the gap by 3% on average."}, "notes": ["The 4f electrons of Er are held in the core, so every transition from or to them is missing, and the real crystal can absorb light below these onsets.", "The onsets rest on HSE06's gap, which is too narrow in such halides, and leave out excitons, which lower a real edge and so take back part of that error. In our tests on five, that gap lay from 1.5 eV under the measured edge of absorption to 0.3 above it.", "Coordinates of k are in the reciprocal axes of the conventional cell.", "The remaining notes are on the crystal's structure and ground state.", "Er is calculated as trivalent, with its 4f electrons held in the core, so their moment and levels are left out. Its PAW file is pslibrary's, regenerated with an added f projector that was set by agreement with VASP.", "The gap in r²SCAN+rVV10 is usually too narrow, but the 4f levels that are left out, above all Pr's and Tb's, can really lie inside a wide gap, and make the real one narrower still."], "caution": "The crystal's structure or ground state is in some doubt; see the notes after the results.", "values": {"refractive_index_at_long_wavelengths": 1.74, "electronic_permittivity": 3.03, "refractive_index_at_589_nm": 1.77, "birefringence_at_long_wavelengths": 0.009, "birefringence_at_589_nm": 0.009, "abbe_number": 34, "onset_of_direct_absorption_at_1_per_μm_eV": 5.95, "onset_above_band_gap_eV": 0.19, "onset_of_direct_absorption_at_10_per_μm_eV": 6.12, "direct_absorption_at_589_nm_per_μm": 0, "efficiency_of_an_ideal_solar_cell_0.5_μm_thick_by_direct_absorption_percent": 0.0}, "structure": {"cell": {"a": 7.211, "b": 12.362, "c": 7.108, "beta": 110.34}, "sites": [["Na", "2a", 0, 0, 0], ["Na", "2a", 0, 0.3315, 0], ["Na", "2b", 0, 0.4927, 0.5], ["Er", "2a", 0, 0.6681, 0], ["Br", "4c", 0.2368, 0.5089, 0.2415], ["Br", "4c", 0.233, 0.6648, 0.7621], ["Br", "4c", 0.2418, 0.8261, 0.2394]], "relaxed_in": "r²SCAN+rVV10", "starting_structure": "a guess, made by putting other elements into another crystal's structure, and relaxing or resizing it with learned potentials"}, "ground_state": {"method": "r²SCAN+rVV10", "program": "our DFT code", "energy_above_hull_meV_per_atom": 3, "magnetic_order_without_4f_moments": "none"}, "notes_on_the_results": {"notes": ["Every transition is moved up by 0.76 eV, which makes the least direct gap 5.81 eV, as in HSE06. The band gap in HSE06 is 5.76 eV, and without phonons nothing is absorbed between the two.", "The transition across r²SCAN+rVV10's least direct gap, at the zone-boundary point k = (0, 1, 0), is forbidden or nearly so: its Kane energy 2|p|²/m is under 0.01 eV. The first transition at that point whose mean Kane energy is 1 eV or more lies 0.62 eV higher.", "Some polarisation reaches 1 per μm at 5.89 eV, and at 6.01 eV all of them do, a spread of 0.11 eV. The first polarisation lies at 48° from a and the last along b, 90° apart.", "Up to 13 eV, the mean ε₂, smoothed by 0.1 eV, has peaks of 5.3 at 6.6 eV, 4.6 at 9.5 eV and 4.1 at 11.1 eV.", "The remaining notes are on the crystal's structure and ground state.", "Only estimates put some other structures of this formula higher, so one may still be lower. They rest partly on a stored DFT result in VASP's r²SCAN, shifted by a fit to the scale of our DFT code's r²SCAN+rVV10, and partly on a structure that a learned potential relaxed, and DFT didn't."]}, "run_times": {"this_property": ["Our DFT code, HSE06 single point with band energies (10 atoms, 3×3×3 k-mesh, bands at 7 k-points): 78 s on 16 vCPUs (Intel Xeon).", "Our DFT code, r²SCAN+rVV10 single point with independent-particle optics (10 atoms, 4×4×4 k-mesh, 98 bands, k·p interpolation between the k-points): 2.5 min on 4 vCPUs (Intel Xeon).", "Our DFT code, r²SCAN+rVV10 single point with independent-particle optics (10 atoms, 4×4×4 k-mesh, 1 k-point for the optics, 35 empty bands): 89 s on 4 vCPUs (Intel Xeon).", "Together these used 37 vCPU-minutes."]}}